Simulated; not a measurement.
{"formula": "Cs2NaRhI6", "space_group": "Fm-3m", "property": "effective masses", "method": {"name": "r²SCAN+rVV10 without spin–orbit coupling or phonons, as the bare bands' conductivity masses, averaged over each edge's carriers at 300 K", "program": "The DFT code and BoltzTraP2 26.3.1", "known_error": "We have no test on the edges of a gap that may lie between d levels, whose masses depend strongly on the functional."}, "notes": ["The distance to the next band is the least at one k-point, among the states within 0.1 eV of the edge.", "Spin–orbit coupling on its heavy atoms can change the masses markedly.", "Spin–orbit coupling splits a degenerate valence top, and in our tests on nine cubic crystals made the holes' density-of-states mass 1.8 times lighter.", "The remaining notes are on the crystal's structure and ground state.", "With spin–orbit coupling a gap in r²SCAN+rVV10 is usually too narrow, so it needn't be nearer the real one than the gap without."], "caution": "The crystal's structure or ground state is in some doubt; see the notes after the results.", "values": {"electron_mass_mₑ": 0.44, "electron_density_of_states_mass_mₑ": 0.89, "effective_density_of_conduction_states_at_300_K_per_cm3": 2.1e+19, "conduction_bottom_at": "X", "distance_to_the_next_conduction_band_eV": 0.97, "hole_mass_mₑ": 1.2, "hole_density_of_states_mass_mₑ": 4.5, "effective_density_of_valence_states_at_300_K_per_cm3": 2.4e+20, "valence_top_at": "Γ", "distance_to_the_next_valence_band_eV": 0.0}, "structure": {"cell": {"a": 11.565}, "sites": [["Cs", "8c", 0.25, 0.25, 0.25], ["Na", "4a", 0, 0, 0], ["Rh", "4b", 0.5, 0.5, 0.5], ["I", "24e", 0.2673, 0, 0]], "relaxed_in": "r²SCAN+rVV10", "starting_structure": "a calculated one from the Alexandria database"}, "ground_state": {"method": "r²SCAN+rVV10", "program": "dft", "energy_above_hull_meV_per_atom": 50, "magnetic_order": "none"}, "notes_on_the_results": {"notes": ["Three bands meet at the valence top, to within 5 meV.", "The remaining notes are on the crystal's structure and ground state.", "In our tests on compounds of Rh, Ir, Pd, Pt or Au with oxygen or a halogen, so narrow a gap in r²SCAN+rVV10 was typically 45 to 65% narrower than HSE06's, which may itself be too wide."]}, "run_times": {"this_property": ["r²SCAN+rVV10 single point with band energies (10 atoms, 4×4×4 k-mesh, bands at 10 k-points): 17 s on 4 vCPUs (Intel Xeon).", "r²SCAN+rVV10 single point with band energies, 5 runs (10 atoms, 4×4×4 k-mesh): from 10 s (bands at 42 k-points) to 50 s (bands at 320 k-points) on 16 vCPUs (Intel Xeon), summing to 2.0 min.", "BoltzTraP2, band interpolation and Boltzmann transport (10 atoms, 7 bands, 199 irreducible k-points): 7 s on 4 vCPUs (Intel Xeon).", "Together these used 33 vCPU-minutes."]}}